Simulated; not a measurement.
{"formula": "Zn2PtO4", "space_group": "P4_322", "property": "dielectric response", "method": {"name": "r²SCAN perturbation theory, at 0 K", "program": "dft", "known_error": "In our tests against measurements, in r²SCAN, electronic permittivities over 5, in transition metals' compounds, were typically 16% too high (12 crystals), and static ones under 20 in those compounds were 13% off (10, mostly measured at room temperature)."}, "notes": ["The indices and the reflectance, at normal incidence, hold well below the gap and above the vibrations, and the polarisability is by Clausius and Mossotti's relation. A single permittivity is a mean over directions, and the single index and the reflectance follow from the mean electronic permittivity. The principal indices are listed lowest first, and the birefringence is their spread.", "Tensors have x along a and y in the plane of a and b, and a Born tensor is that of the atom at its site's listed position, with a row for each direction of the field. An element's sites are numbered in the structure's order.", "The listed frequencies are harmonic, at Γ and transverse, with each degenerate set given once. Stability away from Γ wasn't calculated.", "The static permittivity is for a cell that keeps its shape, so it leaves out any part from a piezoelectric strain.", "The values leave out spin–orbit coupling.", "The remaining notes are on the crystal's structure and ground state.", "The gap of an oxide of Zn, Cd, In or tetravalent Sn in r²SCAN is often half the real one."], "values": {"static_permittivity": 10.5, "electronic_permittivity": 5.5, "ionic_permittivity": 5.03, "refractive_index": 2.35, "principal_refractive_indices": [2.336, 2.336, 2.367], "birefringence": 0.031, "reflectance_below_the_gap": 0.162, "electronic_polarisability_Å3_per_formula_unit": 11.2, "static_permittivity_tensor": [[10.4, 0, 0], [0, 10.4, 0], [0, 0, 10.9]], "electronic_permittivity_tensor": [[5.46, 0, 0], [0, 5.46, 0], [0, 0, 5.6]], "born_charges_e": [{"site": "Zn1", "mean": 2.32, "tensor": [[2.96, 0, 0.6], [0, 1.68, 0], [0.38, 0, 2.32]]}, {"site": "Zn2", "mean": 2.42, "tensor": [[2.45, -0.05, -0.38], [-0.05, 2.45, 0.38], [0.13, -0.13, 2.36]]}, {"site": "Pt", "mean": 2.65, "tensor": [[2.75, 0, -0.92], [0, 2.45, 0], [-0.92, 0, 2.75]]}, {"site": "O1", "mean": -1.91, "tensor": [[-2.29, -0.45, 0.22], [-0.45, -1.91, 0.05], [0.05, -0.16, -1.53]]}, {"site": "O2", "mean": -1.78, "tensor": [[-1.54, 0.57, -0.05], [0.59, -1.63, -0.14], [0.13, -0.01, -2.18]]}], "infrared_active_frequencies_cm-1": [98, 119, 135, 145, 151, 155, 155, 170, 175, 184, 231, 234, 247, 295, 303, 350, 387, 392, 440, 453, 457, 521, 531, 543, 553, 580, 585, 590, 598, 619, 626], "permittivity_that_each_adds": [0.08, 0.04, 0.3, 0.38, 0.02, 0.15, 0.5, 0.02, 0.25, 0.08, 0.02, 0.19, 0.28, 0.14, 0.13, 0.0, 0.12, 0.29, 0.05, 0.54, 0.06, 0.02, 0.17, 0.28, 0.44, 0.07, 0.04, 0.12, 0.2, 0.03, 0.0], "other_optical_frequencies_cm-1": [96, 104, 107, 121, 149, 161, 164, 181, 205, 218, 219, 273, 308, 325, 358, 409, 438, 443, 456, 491, 524, 527, 542, 555, 591, 591, 598, 602, 626, 644], "highest_polar_longitudinal_frequency_cm-1": 656}, "structure": {"cell": {"a": 6.051, "c": 8.512}, "sites": [["Zn", "4a", 0, 0.2298, 0], ["Zn", "4c", 0.2529, 0.2529, 0.625], ["Pt", "4b", 0.5, 0.2449, 0], ["O", "8d", 0.0148, 0.2609, 0.2442], ["O", "8d", 0.2554, 0.4775, 0.013]], "relaxed_in": "r²SCAN", "starting_structure": "a guess, made by putting other elements into another crystal's structure, and relaxing or resizing it with learned potentials"}, "ground_state": {"method": "r²SCAN", "program": "dft", "energy_above_hull_meV_per_atom": 0, "magnetic_order": "none"}, "notes_on_the_results": {"notes": ["Of the 5.03 that the ions add to the mean permittivity, 0.54 comes from the vibration at 453 cm⁻¹ (kinetic energy 91% O), 0.50 from that at 155 cm⁻¹ (54% Zn and 40% Pt) and 0.44 from that at 553 cm⁻¹ (91% O). The lowest vibration that adds 0.1 or more is at 135 cm⁻¹ (61% Zn, 28% Pt and 10% O), and adds 0.30. The polar vibrations' mean frequency, weighted by what each adds and taken over inverse squares, is 224 cm⁻¹. That leaves out those under 119 cm⁻¹, which together add only 0.08.", "The lowest optical vibration's kinetic energy is 48% Pt, 41% Zn and 11% O, and the highest one's 99% O."]}, "run_times": {"this_property": ["r²SCAN DFPT Γ-point phonons, permittivity and Born charges with their ground state (28 atoms, 64 k-points, further k-points of its own for the field's response): 2.9 min on 16 vCPUs (Intel Xeon)."]}}